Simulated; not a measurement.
{"formula": "Tl2Cu2GeTe4", "space_group": "Fmm2", "property": "orbital make-up of the electronic states", "method": {"name": "r²SCAN+rVV10, with Löwdin's projections of the states", "program": "our DFT code", "known_error": "In our tests on 61 crystals, our DFT code and VASP agreed within 0.05 eV on a centre and 1 point on a share nine times in ten, but another choice of orbitals often changes a share by 10 to 60% of itself, and typically moves a centre by 0.1 eV, or by 0.3 for an early metal's d and 0.7 for a metal's p."}, "notes": ["Our DFT code projects the states on free atoms' orbitals, made orthogonal by Löwdin's method, and our own script averages over energy, so counts and shares are approximate.", "A shell's centre is the mean energy of the middle 80% of its filled states, over all its element's atoms, and its marks are the means around their 10% and 90% points. Its count includes its share of the bonds, so a formally empty shell has one too.", "Energies are from the Fermi level, and states are counted down to −12 eV, or −17 for Tl 6s, Tl 6p, Ge 4s, Ge 4p, Te 5s and Te 5p. A shell may have gaps between its marks, so its centre is a mean and needn't be a level. Weight in a distant band can pull a mark far out, and the centre too.", "Densities of states are of both spins, and are converged to about 5%, except beside narrow peaks and in dips. Those at the Fermi level are averaged over about 0.1 eV, so beside a steep edge they take in its tail.", "The rest of the states lies in shells that aren't named, such as most elements' outer s, or in no orbital, as between the atoms. Most metals' empty p shells aren't projected on, so their neighbours' counts and shares take in part of that weight.", "These states are calculated without spin–orbit coupling, which would split Te 5p and Tl 6p.", "The remaining notes are on the crystal's structure and ground state.", "r²SCAN+rVV10 puts Cu's and Ag's filled d levels too high, so such a compound's gap is typically 0.6 to 1.1 eV too narrow, and can close."], "structure": {"cell": {"a": 11.61, "b": 12.037, "c": 7.017}, "sites": [["Tl", "8b", 0.25, 0.25, 0], ["Cu", "8d", 0.1137, 0, 0.0851], ["Ge", "4a", 0, 0, 0.5024], ["Te", "8c", 0, 0.1654, 0.2553], ["Te", "8d", 0.1762, 0, 0.7357]], "relaxed_in": "r²SCAN+rVV10", "starting_structure": "a calculated one, made by putting other elements into a structure from the Materials Project or the Crystallography Open Database and relaxing it with the learned potential PET-OMat"}, "values": {"filled_shells": {"Tl 6s": {"electrons_per_atom": 1.9, "centre_eV": -5.33, "lower_mark_eV": -7.1, "upper_mark_eV": -1.8}, "Tl 6p": {"electrons_per_atom": 1.2, "centre_eV": null, "lower_mark_eV": null, "upper_mark_eV": -1.2}, "Cu 3d": {"electrons_per_atom": 9.8, "centre_eV": -2.46, "lower_mark_eV": -3.5, "upper_mark_eV": -1.2}, "Ge 4s": {"electrons_per_atom": 1.5, "centre_eV": -9.54, "lower_mark_eV": -13.0, "upper_mark_eV": -5.4}, "Ge 4p": {"electrons_per_atom": 2.5, "centre_eV": null, "lower_mark_eV": null, "upper_mark_eV": -2.0}, "Te 5s": {"electrons_per_atom": 1.8, "centre_eV": -11.43, "lower_mark_eV": -12.8, "upper_mark_eV": -6.5}, "Te 5p": {"electrons_per_atom": 4.4, "centre_eV": -2.96, "lower_mark_eV": -6.0, "upper_mark_eV": -0.8}}, "states_at_the_fermi_level_per_eV_per_atom": 0.018, "mean_states_per_eV_per_atom_in_ranges_from_the_fermi_level": {"−1.5 to 0 eV": 0.61, "−0.3 to 0 eV": 0.071, "0 to 0.3 eV": 0.054, "0 to 1.5 eV": 0.19}, "shares_at_the_fermi_level_percent": {"Te 5p": 54, "Cu 3d": 26, "Tl 6p": 6, "Ge 4s": 5, "Te 5s": 2, "Tl 6s": 1, "Ge 4p": 1, "the rest": 5}, "states_at_the_fermi_level_per_eV_per_atom_of_its_element": {"Tl 6s": 0.001, "Tl 6p": 0.005, "Cu 3d": 0.022, "Ge 4s": 0.008, "Ge 4p": 0.002, "Te 5s": 0.001, "Te 5p": 0.022}}, "ground_state": {"method": "r²SCAN+rVV10", "program": "our DFT code", "energy_above_hull_meV_per_atom": 21, "magnetic_order": "none"}, "notes_on_the_results": {"notes": ["Part of Tl 6p lies far down, among the s bands, which pull its lower mark down to −12.0 eV, and can pull its centre too, which comes out at −4.63 eV, so neither is given as a value.", "Part of Ge 4p lies far down, among the s bands, which pull its lower mark down to −11.7 eV, and can pull its centre too, which comes out at −5.02 eV, so neither is given as a value.", "Within 1.5 eV of the Fermi level the density of states, per eV and atom and averaged over about 0.1 eV, is highest (1.18) at −1.45 eV. Within 1.5 eV of the Fermi level it is lowest (0.011) at +0.05 eV."]}, "run_times": {"this_property": ["Our DFT code, r²SCAN+rVV10 single point with density of states (9 atoms, 6×6×6 k-mesh, 12×12×12 k-mesh for the density of states): 64 s on 16 vCPUs (Intel Xeon)."]}}